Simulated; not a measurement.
{"formula": "CsCmTe2", "space_group": "R-3m", "property": "electric field gradients and quadrupole couplings", "method": {"name": "r²SCAN+rVV10", "program": "dft", "known_error": "In our tests on 74 crystals, none a known magnet or with a U, 83 quadrupole couplings lay typically 10% from the measured ones, but small ones can be far off, and in four salts with nearly degenerate d orbitals Fe's Mössbauer splittings were mostly 1.6 to 3 times too large."}, "notes": ["The gradients are for atoms at rest. Vzz is the tensor's principal value of largest size. A coupling is the size of eQVzz/h, for the isotope's tabulated quadrupole moment Q (Stone, IAEA, INDC(NDS)-0833, 2021).", "Spin–orbit coupling is left out, which can move the gradients at and beside Cm and Te. In our tests it moved some heavy elements' by next to nothing, and Bi's in Bi₂Se₃ by over half.", "The gradients are those of the magnetic state, whose order, uneven filling of the orbitals or slight distortion can give a site a gradient or an asymmetry that the structure's symmetry forbids. Where it makes a site's atoms differ, the largest is given. An NQR line leaves out the hyperfine field of that order, which would split it.", "The remaining notes are on the crystal's structure and ground state.", "Nearly all the compounds of Cm from which the hull is built are copies of like elements' compounds, so a missing competing phase is likelier than usual.", "The gap in r²SCAN+rVV10 is typically 20 to 30% too narrow, by our tests.", "With spin–orbit coupling a gap in r²SCAN+rVV10 is usually too narrow, so it needn't be nearer the real one than the gap without.", "r²SCAN+rVV10 can choose the wrong magnetic order, or give one to a crystal that really has none."], "structure": {"cell": {"a": 4.579, "c": 26.592}, "sites": [["Cs", "3a", 0, 0, 0], ["Cm", "3b", 0, 0, 0.5], ["Te", "6c", 0, 0, 0.2314]], "relaxed_in": "r²SCAN+rVV10", "starting_structure": "a guess, made by putting other elements into another crystal's structure, with its cell estimated from like compounds, by learned potentials and a fit to DFT's volumes"}, "values": {"sites": {"Cs": {"Vzz_1e21_V_per_m2": -9.68, "asymmetry": 0.0, "Vzz_axis": "along c", "isotope": "133Cs", "quadrupole_coupling_size_MHz": 0.803, "highest_NQR_line_MHz": 0.172}, "Cm": {"Vzz_1e21_V_per_m2": null}, "Te": {"Vzz_1e21_V_per_m2": -0.65, "asymmetry": 0.1}}}, "ground_state": {"method": "r²SCAN+rVV10", "program": "dft", "energy_above_hull_meV_per_atom": 0, "magnetic_order": "antiferromagnetic"}, "notes_on_the_results": {"notes": ["In 10²¹ V/m², Vzz comes out as +3.3 (asymmetry 0.16) at Cm. That isn't given as a value, since the f shell may be partly filled, and this calculation can't be relied on for which of its orbitals are filled."]}, "run_times": {"this_property": ["r²SCAN+rVV10 single point with electric field gradients (8 atoms, 128 k-points, spin-polarised): 13 s on 16 vCPUs (AMD EPYC)."]}}